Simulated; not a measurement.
{"formula": "TiMn", "space_group": "Fd-3m", "property": "Bader charges", "method": {"name": "r²SCAN, with Bader's analysis of the density", "program": "our DFT code", "known_error": "In our tests on over 100 crystals, our DFT code's and VASP's mean charges of an element differed by 0.01 e in the median, and by about 0.3 e at most, in perchlorates, where our DFT code's match a calculation with all the electrons."}, "notes": ["A Bader charge is not an oxidation state: in a salt it's usually smaller, and in an alloy it also counts how the atoms share the space.", "Our own script averages the atoms' charges, and gives any maximum of the density on a bond between two like atoms of a non-metal or metalloid to those atoms.", "Electrons between the atoms, as in an electride, count as an atom's unless the density has a maximum there.", "The remaining notes are on the crystal's structure and ground state.", "r²SCAN can give a metal moments that are too large, or that the real one lacks, and can choose the wrong order.", "r²SCAN's large moments on Mn made several metals' volumes over 5% too large in our tests."], "caution": "The crystal's structure or ground state is in some doubt; see the notes after the results.", "structure": {"origin_choice": 2, "cell": {"a": 6.364}, "sites": [["Ti", "8a", 0.125, 0.125, 0.125], ["Mn", "8b", 0.375, 0.375, 0.375]], "relaxed_in": "r²SCAN", "starting_structure": "a calculated one from the Alexandria database"}, "values": {"mean_charges_e": {"Ti": 0.66, "Mn": -0.66}, "mean_basin_volumes_Å3": {"Ti": 13.7, "Mn": 18.5}}, "ground_state": {"method": "r²SCAN", "program": "our DFT code", "energy_above_hull_meV_per_atom": 16, "magnetic_order": "ferrimagnetic"}, "notes_on_the_results": {"notes": ["The remaining notes are on the crystal's structure and ground state.", "The crystal's relaxation moved far from the starting structure.", "The crystal's relaxation began in space group Imma with 4 atoms in the primitive cell, and ended within 0.03 Å of the higher symmetry of space group Fd-3m.", "The crystal lies 16 meV per atom above another structure of this formula, one built by analogy in space group Pm-3m."]}, "run_times": {"this_property": ["Our DFT code, r²SCAN single point with Bader charges (4 atoms, 15×15×15 k-mesh, spin-polarised): 2.0 min on 4 vCPUs (Intel Xeon)."]}}